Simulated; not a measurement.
{"material": "amorphous Al₁O₁.₂₉N₀.₁₄ on GaSb", "family": "amorphous insulators on silicon, germanium and other cubic channels", "design": {"channel": "GaSb", "host": "Al", "guest": null, "share": 0.3, "nitrogen": 0.1}, "what": "band alignment of amorphous Al₁O₁.₂₉N₀.₁₄ and GaSb(001), as the mean of 10 stacks", "method": "A stack is periodic, with two abrupt interfaces on GaSb(001), and has no native oxide, interlayer or hydrogen. No fixed charge is added. Both of the channel's faces end in Ga. The insulator has just enough extra anions to take the electrons of the faces' cut bonds. The insulator was melted and quenched between the faces by the learned potential PET-MAD, with every mass set to 25 u, under restraints that keep the channel whole, its back bonds free of anions, the anions apart and the film unpolarised. Then r²SCAN relaxed it for up to about eight steps at one k-point, with the channel's inner planes held, and lined up the two sides by the potentials at their atoms. The insulator's edges are medians over 6 cells of the glass alone, which PET-MAD quenched and r²SCAN relaxed. They are from PBE0 with 1/ε∞ of exact exchange, in one snapshot of PET-MAD's zero-point and 300 K vibrations. The channel's edges are HSE06's at r²SCAN's lattice, with the valence edge raised as spin–orbit coupling raises r²SCAN's. The code is our DFT code, but for the channel's lattice and spin–orbit shift and the glass's ε∞, which are VASP's. VASP is version 6.6.1, in our patched build r9 for the channel, and our patched build r10 for the permittivity. Stacks and cells of the glass are tested by their structures, with limits of our own, and those that fail are left out of the means. A stack fails if no chain of bonds leads through its insulator, if it holds a molecule of N₂, or if it partly crystallised. A cell of the glass fails for either of the last two reasons, and also counts as partly crystallised if neighbouring cations' bond-order vectors q₆ overlap by over 0.5 on average. One with a bond between two anions is also run in r²SCAN on 2×2×2 k-points, and fails unless it has a gap of at least 0.5 eV there. Any that fail several tests are counted under only one. The method's own check against measurements was made without these tests. PET-MAD gives forces in two ways, as the gradient of its energy and by a quicker direct prediction, which needn't agree with it. The glass alone was quenched with the gradient. The stacks, and the glasses in the method's own check against measurements, were quenched with the direct forces. On average, the middles of the stacks' films are 88% as dense as the glass. The optical permittivity is from r²SCAN in VASP.", "check_against_measurements": {"summary": "This method failed its check, against internal photoemission from one group on 12 channels and photoemission from seven groups on silicon. Between channels, a change in the insulator's conduction edge over the channel's valence edge was 0.68 eV off (root mean square), where 0.5 was allowed and predicting no change gives 0.70. A change of insulator was 0.69 eV off for electrons, against 0.64, and 0.87 for holes, against 0.92. Without silica, both were about twice as far off as predicting no change. Against internal photoemission, the conduction edges of insulators other than silica lay 0.5 eV too low on silicon, on average, and 0.5 eV too high on germanium. Barriers for holes were 0.7 eV too high on average, and Al₂O₃'s and HfO₂'s on silicon 0.9 to 2.3 eV too high. Nine of the alloy channels weren't compared, SiGe among them. The channel's gap, which the barrier for electrons subtracts, is unchecked, as are the density, the permittivity and the bonds.", "properties": {}}, "caveats": ["The potential feels no long-range field, and it sets where the ions near the interface end up, and so the interface's dipole. Melting eight pairs again in r²SCAN moved their mean barriers by up to 0.7 eV, and the standard errors leave that out.", "A stack has a gap if r²SCAN gives it over 0.3 eV at its one k-point. The others are averaged in, and the mean is unsound if they are the majority.", "By our own rule, a cell is partly crystallised if its cations' strongest Bragg peak is over half a perfect crystal's. Glassy ones have 0.15 to 0.4 of it, and some lie between.", "The hybrid's gaps of these glasses can miss those of real films by about 2 eV either way. Silica's is 9.9 eV against a measured 8.9 (Afanas'ev and Stesmans, 2000)."], "against_photoemission": "This very pair wasn't compared. In the check's Al₂O₃ on GaSb, the insulator's conduction edge over the channel's valence edge is within 0.1 eV of one group's measured value, and the barrier for holes is 1.14 eV above what follows from that group's gap of the insulator. Nitrogen moves the valence edge, and this design may miss by another amount.", "percent_of_stacks_with_a_gap": 100.0, "channel_gap_ev": 0.516, "values": {"electron_barrier_ev": 2.301, "hole_barrier_ev": 3.779, "insulator_gap_ev": 6.596, "density_g_cm3": 3.122, "optical_permittivity": 2.936}, "standard_errors_of_sampling": {"electron_barrier_ev": 0.097, "hole_barrier_ev": 0.116, "insulator_gap_ev": 0.047, "density_g_cm3": 0.044, "optical_permittivity": 0.029}, "standard_deviation_between_stacks_ev": 0.295, "with_the_glass_edges_from": {"r2scan": {"electron_barrier_ev": 1.611, "hole_barrier_ev": 2.068}, "hse06": {"electron_barrier_ev": 1.799, "hole_barrier_ev": 2.85}, "dielectric_dependent_pbe0_at_rest": {"electron_barrier_ev": 2.425, "hole_barrier_ev": 3.843}}, "tests_of_the_structures": {"stacks": {"calculated": 10, "passed": 10}, "cells_of_the_glass": {"calculated": 6, "passed": 6}}, "definitions": "The barrier for holes is the channel's valence edge less the insulator's, and that for electrons is the insulator's conduction edge less the channel's. By our own rule, the glass's valence edge passes over one filled level for every 20 anions, which in oxides usually puts it 0.2 to 0.7 eV under the highest, and with nitrogen can put it further. Its conduction edge passes over up to as many empty levels that are spread over fewer than ten atoms.", "run_times": ["r²SCAN and HSE06 on the channel's crystal in our DFT code (8 atoms): 64 s on 16 vCPUs (AMD EPYC).", "melt and quench of the insulator on the channel with PET-MAD, 10 runs (289 atoms): 699 to 4,412 s each on 16 vCPUs (AMD EPYC, Intel Xeon).", "r²SCAN relaxation of the stack in our DFT code, 10 runs (289 atoms): 236 to 620 s each on 16 vCPUs (AMD EPYC, Intel Xeon).", "melt, quench and vibrations of the glass with PET-MAD, on its energy's gradient, 6 runs (124 atoms): 2,167 to 2,810 s each on 4 vCPUs (Intel Xeon).", "r²SCAN relaxation of the glass in our DFT code, 6 runs (124 atoms): 77 to 310 s each on 16 vCPUs (AMD EPYC).", "levels of the glass in our DFT code, once with HSE06 and twice with dielectric-dependent PBE0, 6 runs (124 atoms): 127 to 286 s each on 16 vCPUs (AMD EPYC, Intel Xeon)."]}